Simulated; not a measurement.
{"formula": "BaCuAg", "space_group": "P-6m2", "property": "electric field gradients and quadrupole couplings", "method": {"name": "r²SCAN", "program": "dft", "known_error": "In our tests on 74 crystals, 83 quadrupole couplings of various elements lay typically 10% from the measured ones, and within 25% four times in five, though small ones can be far off."}, "notes": ["The gradients are for atoms at rest. Vzz is the tensor's principal value of largest size. A coupling is the size of eQVzz/h, for the isotope's tabulated quadrupole moment Q (Stone, IAEA, INDC(NDS)-0833, 2021)."], "caution": "Some of these results are doubtful; see the notes after them.", "structure": {"cell": {"a": 4.602, "c": 4.463}, "sites": [["Ba", "1a", 0, 0, 0], ["Cu", "1d", "1/3", "2/3", 0.5], ["Ag", "1f", "2/3", "1/3", 0.5]], "relaxed_in": "r²SCAN", "starting_structure": "a calculated one from the Alexandria database"}, "values": {"sites": {"Ba": {"Vzz_1e21_V_per_m2": -3.65, "asymmetry": 0.0, "isotope": "137Ba", "quadrupole_coupling_size_MHz": 20.8, "highest_NQR_line_MHz": 10.4}, "Cu": {"Vzz_1e21_V_per_m2": 4.64, "asymmetry": 0.0, "Vzz_axis": "along c", "isotope": "63Cu", "quadrupole_coupling_size_MHz": 24.7, "highest_NQR_line_MHz": 12.4}, "Ag": {"Vzz_1e21_V_per_m2": 9.53, "asymmetry": 0.0}}}, "ground_state": {"method": "r²SCAN", "program": "dft", "energy_above_hull_meV_per_atom": 54, "magnetic_order": "none"}, "notes_on_the_results": {"notes": ["By Löwdin's projections, Cu's d orbitals hold 9.82 electrons, and dxy + dx²−y² − (dxz + dyz)/2 − dz² is 0.00, with z along the axis of Vzz. These counts move charge from anions to cations, so they compare only between sites with like neighbours, and to about 0.03 electron. A positive imbalance makes Vzz more positive, but uneven p orbitals, which aren't counted, often outweigh it.", "At Ba and Ag, a coarser mesh of k-points may change the gradient by up to a quarter, or by 0.04 × 10²¹ V/m² where it is small."]}, "run_times": {"this_property": ["r²SCAN single point with electric field gradients (3 atoms, 14,400 k-points): 20 s on 16 vCPUs (AMD EPYC).", "r²SCAN single point with electric field gradients (3 atoms, 18×18×18 k-mesh): 35 s on 4 vCPUs (AMD EPYC).", "r²SCAN single point (3 atoms, 15×15×15 k-mesh): 24 s on 4 vCPUs (AMD EPYC).", "Together these used 9.3 vCPU-minutes."]}}